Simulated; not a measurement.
{"formula": "AsP", "space_group": "C2/m", "property": "point defect", "of": {"defect": "interstitial H"}, "method": {"name": "HSE06 supercell at one k-point, with the atoms held where r²SCAN+rVV10 left them after a search in PBEsol, and corrected for its size", "program": "VASP 6.6.1, with our DFT code for the band gap and the permittivities, and pydefect 0.10.1 for the correction", "known_error": "This sort of defect wasn't checked systematically, but donors' levels deeper than 0.1 eV were 0.3 eV from measured ones on average, and anion vacancies' 0.5 eV; those tests had no host whose gap r²SCAN closes."}, "notes": ["Charges from +3 to −1 were calculated, in a supercell of 48 atoms whose images lie 11.0 Å apart. There, at one mean-value k-point, away from Γ, VASP relaxed 17 defect structures with PBEsol, and then, with r²SCAN+rVV10, the best at each charge that the defect held. A relaxation stops, often at its first step in the second functional, once it is predicted to gain under 4 meV more in the first or 8 meV in the second, and that gain is counted. One that runs out of steps may have up to 50 meV left. The size correction (after Kumagai and Oba) uses a static permittivity of 5.8 to 10.9 by axis, from our DFT code's perturbation theory with r²SCAN. That functional gives this crystal next to no gap, so the permittivity is a rough one, from a coarse k-mesh that avoids the points of high symmetry, and with the response to a field in HSE06."], "caution": "Some of these results are doubtful; see the notes after them.", "values": {"host_band_gap_eV": 0.27, "stable_charges": null, "transition_levels": [{"charges": "0/-1", "above_valence_band_eV": null, "below_conduction_band_eV": null}]}, "structure": {"cell": {"a": 10.958, "b": 3.417, "c": 5.94, "beta": 122.3}, "sites": [["As", "4i", 0.1722, 0, 0.338], ["P", "4i", 0.3127, 0, 0.143]], "relaxed_in": "r²SCAN+rVV10", "starting_structure": "a calculated one from the Alexandria database"}, "ground_state": {"method": "r²SCAN+rVV10", "program": "our DFT code", "energy_above_hull_meV_per_atom": 56, "magnetic_order": "none"}, "notes_on_the_results": {"notes": ["VASP then ran HSE06 on two of the defect's structures and on the perfect cell, with the atoms held. Those are the states that were stable in r²SCAN or might become so, and the hybrid hasn't tested any other charge. The valence-band top is the perfect cell's highest level, moved by r²SCAN's step from its k-point to the true top, and the gap of 0.3 eV is HSE06's by our DFT code.", "As the Fermi level rises through the gap, the defect's charge seems to go from 0 to −1. (0/−1) isn't settled, and came out shallow: no deeper state of its hole was found, and a hydrogen-like model with a calculated band mass of 0.39 free-electron masses binds it by roughly 0.069 eV. No positive state was found to be stable in the gap.", "Counting from the valence-band top, the study from r²SCAN+rVV10's energies, in the same gap, has (0/−1) shallow, about 0.069 eV from the valence-band top by a hydrogen-like model. Not all of that study's levels are settled.", "At a charge of −1, it has 1 P at 1.45 Å.", "In HSE06 some of the charge is in a band at a charge of 0, so that state is left out.", "These further numbers aren't settled. A state at a charge of 0 isn't counted, since some of the charge is in a band. If it is counted, then by HSE06's own states, at 0 and −1, (0/−1) lies 0.06 eV below the conduction-band bottom. The energy of so spread a hole depends on the cell. At its one k-point, the perfect crystal's highest filled level lies 0.15 eV below the valence-band top, and the hole gains up to 0.12 eV by exchange with itself.", "With so narrow a gap in r²SCAN the bands are far from parabolic, so the band mass is rough, and so is a shallow level's depth. Only the nearest neighbours are listed, so longer bonds may be left out.", "The study in r²SCAN has this doubt. By a count of its electrons it could be a donor, but no run at a positive charge gave a state that is counted. r²SCAN's valence band lies above HSE06's, and may cover a donor level. So any level near that band may be wrong, and a positive charge may be stable.", "In r²SCAN+rVV10 the crystal's bands meet or nearly do, so its step to the valence-band top is rough.", "The remaining notes are on the crystal's structure and ground state.", "Another structure of this formula, one from the Materials Project in space group C2/m too but with its atoms arranged differently, lies 31 meV per atom below the crystal.", "The ground state's bands, in r²SCAN+rVV10, touch or overlap only slightly, and that functional can close a real gap."]}, "run_times": {"this_property": ["Our DFT code, r²SCAN single point, 2 runs (4 atoms): 4 s (108 k-points) and 8 s (384 k-points) on 4 vCPUs (AMD EPYC).", "Our DFT code, r²SCAN single point (4 atoms, 2,304 k-points): 10 s on 16 vCPUs (AMD EPYC).", "Our DFT code, r²SCAN single point with band energies, 2 runs (4 atoms, 560 k-points): 8 s (bands at 614 k-points) and 15 s (bands at 2,242 k-points) on 16 vCPUs (AMD EPYC).", "Our DFT code, r²SCAN single point with band energies, 3 runs (4 atoms): from 7 s (225 k-points, bands at 4 k-points) to 11 s (560 k-points, bands at 30 k-points) on 4 vCPUs, summing to 27 s.", "Our DFT code, HSE06 single point with band energies, 4 runs (4 atoms, 189 k-points): from 63 s (bands at 5 k-points) to 99 s (bands at 11 k-points) on 16 vCPUs (Intel Xeon), summing to 5.5 min.", "Our DFT code, r²SCAN DFPT permittivity and Born charges with their ground state (4 atoms, 108 k-points): 3.5 min on 4 vCPUs (Intel Xeon).", "Our DFT code, HSE06 DFPT permittivity and Born charges with their ground state (4 atoms, 108 k-points): 27 min on 16 vCPUs (Intel Xeon).", "Our DFT code, r²SCAN DFPT Γ-point phonons with their ground state (4 atoms, 108 k-points): 15 s on 16 vCPUs (Intel Xeon).", "pydefect, finite-size charge corrections, 18 runs: 2 to 3 s each on 4 vCPUs (AMD EPYC), summing to 42 s.", "Its runs, timed or not, include those on the perfect crystal, and the semilocal search for the defect's structures."]}}